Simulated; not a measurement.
{"formula": "FeNi8", "space_group": "I4/mmm", "property": "surface energy and work function", "of": {"face": "(1 0 0)", "termination": "3 Ni, with FeNi2 at 1.23 Å beneath it as cut"}, "method": {"name": "r²SCAN on a slab", "program": "dft", "known_error": "In our r²SCAN tests on four faces of Fe and Ni, work functions were 0.25 to 1.0 eV too low, and Fe's mean surface energy matched measurement; other magnets' are untested."}, "notes": ["The slab was started in the crystal's magnetic order, and no other was tried at the face.", "The surface stress is rough: in our test on one face of a metal, it went from 0.8 to 1.9 N/m with the mesh and the thickness.", "The moments are sizes, for each element's outermost atoms, however deep those lie. Each is within a sphere whose radius is about 0.4 of its atom's shortest bond, so a change in that bond at the face changes the value by that alone.", "The cut breaks 62.0 Ni–Ni (2.47 to 2.48 Å) and 7.7 Fe–Ni (2.47 Å) bonds per nm², for the two new faces together.", "The slab is bare and stoichiometric. A learned potential (PET-OMat) chose its cut and starting positions, from which r²SCAN relaxed it. A reconstruction may have been missed, and no other thickness was tried.", "The remaining notes are on the crystal's structure and ground state.", "r²SCAN can give a metal moments that are too large, or that the real one lacks, and can choose the wrong order."], "structure": {"cell": {"a": 7.401, "c": 3.489}, "sites": [["Fe", "2a", 0, 0, 0], ["Ni", "8h", 0.3339, 0.3339, 0], ["Ni", "8i", 0.3333, 0, 0]], "relaxed_in": "r²SCAN", "starting_structure": "a calculated one from the Alexandria database", "slab": {"atoms": 27, "thickness_A": 11.1, "surface_cell": {"a": 3.49, "b": 7.4, "gamma": 90.0}}}, "values": {"surface_energy_J_per_m2": 2.6, "work_function_eV": 4.44, "tensile_surface_stress_averaged_over_directions_N_per_m": 2.0, "outer_atoms_move_out_from_slab_middle_A": {"Ni": -0.07}, "moment_within_spheres_of_topmost_atoms_μB": {"Ni": 0.95, "Fe": 3.1}, "their_moment_within_spheres_in_the_crystal_μB": {"Ni": 0.77, "Fe": 3.11}}, "ground_state": {"method": "r²SCAN", "program": "dft", "energy_above_hull_meV_per_atom": 0, "magnetic_order": "ferromagnetic"}, "run_times": {"this_property": ["The learned potential PET-OMat, first guess at the structure, which DFT may not use (9 atoms): 11 s on 4 vCPUs (AMD EPYC).", "The learned potential PET-OMat, screening and relaxations of candidate slabs, 3 runs (at most 96 atoms): from 30 s (1 face) to 69 s (12 faces) on 16 vCPUs (Intel Xeon), summing to 2.2 min.", "r²SCAN relaxation in a fixed cell, 2 runs (spin-polarised, cell with vacuum, 4 steps): 63 s (18 atoms, 121 k-points) and 1.8 min (54 atoms, 25 k-points) on 16 vCPUs (AMD EPYC).", "r²SCAN single point, 2 runs (spin-polarised, cell with vacuum): 1.7 min (18 atoms, 256 k-points) and 3.6 min (54 atoms, 64 k-points) on 16 vCPUs.", "r²SCAN single point, 2 runs (9 atoms, spin-polarised): 4.0 min (2,112 k-points) and 5.5 min (3,328 k-points) on 4 vCPUs (Intel Xeon).", "r²SCAN relaxation in a fixed cell (27 atoms, 55 k-points, spin-polarised, cell with vacuum, 4 steps): 72 s on 16 vCPUs (Intel Xeon).", "r²SCAN single point, 2 runs (spin-polarised): 50 s (9 atoms, 2,304 k-points) and 52 s (27 atoms, 128 k-points, cell with vacuum) on 16 vCPUs (AMD EPYC).", "Together these used 4.2 vCPU-hours.", "These runs were for 3 cuts of its faces together."]}}